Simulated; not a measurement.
{"formula": "Fr2PuO5", "space_group": "P4/mmm", "property": "refractive index and optical absorption", "method": {"name": "r²SCAN+rVV10 by independent particles, moved to HSE06's gap, without excitons, local fields, phonons or spin–orbit coupling", "program": "dft", "known_error": "In our tests on 54 crystals with direct gaps over 1.2 eV, it missed the refractive index measured below the gap by 3% on average, while Abbe numbers were about a quarter too high, and absorption near the edge was often only half the measured."}, "notes": ["The onsets share the error of HSE06's gap. In our three tests on gaps that end in an empty f level, HSE06 without spin–orbit coupling lay 0 to 1.1 eV above the measured optical gap.", "The remaining notes are on the crystal's structure and ground state.", "Nearly all the compounds of Fr from which the hull is built are copies of like elements' compounds, so a missing competing phase is likelier than usual.", "Where empty 5f levels set the gap, that in r²SCAN+rVV10 can be far narrower than a hybrid functional's, and we haven't tested it against measurement.", "With spin–orbit coupling a gap in r²SCAN+rVV10 is usually too narrow, so it needn't be nearer the real one than the gap without."], "caution": "Some of these results are doubtful; see the notes after them.", "values": {"refractive_index_at_long_wavelengths": 1.92, "electronic_permittivity": 3.67, "refractive_index_at_589_nm": 2.04, "refractive_index_at_589_nm_by_polarisation": {"across c": 1.99, "along c": 2.12}, "birefringence_at_long_wavelengths": 0.047, "birefringence_at_589_nm": 0.126, "abbe_number": null, "onset_of_direct_absorption_at_1_per_μm_eV": 2.28, "onset_above_band_gap_eV": 0.09, "onset_of_direct_absorption_at_10_per_μm_eV": 3.37, "direct_absorption_at_589_nm_per_μm": 0, "efficiency_of_an_ideal_solar_cell_0.5_μm_thick_by_direct_absorption_percent": 9.1}, "structure": {"cell": {"a": 6.739, "c": 4.324}, "sites": [["Fr", "2e", 0, 0.5, 0.5], ["Pu", "1a", 0, 0, 0], ["O", "1b", 0, 0, 0.5], ["O", "4j", 0.1959, 0.1959, 0]], "relaxed_in": "r²SCAN+rVV10", "starting_structure": "a guess, made by putting other elements into another crystal's structure, with its cell estimated from like compounds, by learned potentials and a fit to DFT's volumes"}, "ground_state": {"method": "r²SCAN+rVV10", "program": "dft", "energy_above_hull_meV_per_atom": 87, "magnetic_order": "none"}, "notes_on_the_results": {"notes": ["Every transition is moved up by 1.77 eV, which makes the least direct gap 2.24 eV, as in HSE06. The band gap in HSE06 is 2.20 eV, and without phonons nothing is absorbed between the two.", "The transition across r²SCAN+rVV10's least direct gap, at X, is forbidden or nearly so: its Kane energy 2|p|²/m is under 0.01 eV. No transition at that point up to 3.0 eV higher has a mean Kane energy of 1 eV.", "Up to 9 eV, the mean ε₂, smoothed by 0.1 eV, has 7 peaks, of which the lowest in energy and the most prominent are 0.36 at 2.5 eV, 5.3 at 3.5 eV, 4.1 at 4.2 eV and 3.7 at 5.6 eV.", "The mean index doesn't rise from 656 nm to 486, where it is 2.00 and 1.99, so it has no Abbe number.", "Sunlight (AM1.5G) offers 10.7 mA/cm² above the band gap of 2.20 eV, of which a film 500 nm thick on a mirror, with no reflection at its front, absorbs 5.3. With only the radiative loss of a perfect absorber with that gap, a film's efficiency would be 9.1%. That is as uncertain as the absorption near the edge.", "The shift exceeds the gap that it corrects, so the strength of the absorption near the edge is uncertain. If p, d or f levels of Pu form a band edge, spin–orbit coupling mixes them, which can brighten a weak or forbidden transition, though not one that parity forbids. r²SCAN+rVV10 misplaces the f levels of Pu, so the transitions from or to them are unreliable.", "Spin–orbit coupling, which is left out, narrows the least direct gap by 0.54 eV, and may move the onsets by as much. The absorption at 589 nm could then be much stronger. A solar cell's efficiency could be far from this one.", "The remaining notes are on the crystal's structure and ground state.", "Spin–orbit coupling takes the ground state's density of states at the Fermi level from 0.00 to 0.73 per eV per atom."]}, "run_times": {"this_property": ["HSE06 single point with band energies (8 atoms, 108 k-points, bands at 4 k-points): 6.8 min on 16 vCPUs (Intel Xeon).", "r²SCAN+rVV10 single point with independent-particle optics, 2 runs (8 atoms, 160 k-points): 29 s (1 k-point for the optics, 23 empty bands) and 3.6 min (49 empty bands, k·p interpolation between the k-points) on 4 vCPUs (Intel Xeon).", "Together these used 2.1 vCPU-hours."]}}